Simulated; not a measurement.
{"formula": "In2Hf3Se6", "space_group": "C2/m", "property": "orbital make-up of the electronic states", "method": {"name": "r²SCAN+rVV10, with Löwdin's projections of the states", "program": "our DFT code", "known_error": "In our tests on 61 crystals, our DFT code and VASP agreed within 0.05 eV on a centre and 1 point on a share nine times in ten, but another choice of orbitals often changes a share by 10 to 60% of itself, and typically moves a centre by 0.1 eV, or by 0.3 for an early metal's d and 0.7 for a metal's p."}, "notes": ["Our DFT code projects the states on free atoms' orbitals, made orthogonal by Löwdin's method, and our own script averages over energy, so counts and shares are approximate.", "A shell's centre is the mean energy of the middle 80% of its filled states, over all its element's atoms, and its marks are the means around their 10% and 90% points. Its count includes its share of the bonds, so a formally empty shell has one too.", "Energies are from the Fermi level, and states are counted down to −17 eV. A shell may have gaps between its marks, so its centre is a mean and needn't be a level. Weight in a distant band can pull a mark far out, and the centre too.", "Densities of states are of both spins, and are converged to about 5%, except beside narrow peaks and in dips. Those at the Fermi level are averaged over about 0.1 eV, so beside a steep edge they take in its tail.", "The rest of the states lies in shells that aren't named, such as most elements' outer s, or in no orbital, as between the atoms. Most metals' empty p shells aren't projected on, so their neighbours' counts and shares take in part of that weight.", "These states are calculated without spin–orbit coupling, which would split Hf 5d, In 5p and Se 4p."], "structure": {"cell": {"a": 6.434, "b": 11.145, "c": 8.211, "beta": 105.26}, "sites": [["In", "4g", 0, 0.1663, 0], ["Hf", "2c", 0, 0, 0.5], ["Hf", "4h", 0, 0.3315, 0.5], ["Se", "4i", 0.2659, 0, 0.2972], ["Se", "8j", 0.2356, 0.1663, 0.7043]], "relaxed_in": "r²SCAN+rVV10", "starting_structure": "a calculated one from the Alexandria database"}, "values": {"filled_shells": {"In 5s": {"electrons_per_atom": 1.8, "centre_eV": -4.65, "lower_mark_eV": -7.3, "upper_mark_eV": -2.2}, "In 5p": {"electrons_per_atom": 1.0, "centre_eV": null, "lower_mark_eV": null, "upper_mark_eV": -2.2}, "Hf 5d": {"electrons_per_atom": 2.9, "centre_eV": null, "lower_mark_eV": null, "upper_mark_eV": -0.4}, "Se 4p": {"electrons_per_atom": 4.5, "centre_eV": -4.34, "lower_mark_eV": -6.3, "upper_mark_eV": -2.6}}, "states_at_the_fermi_level_per_eV_per_atom": 0.35, "mean_states_per_eV_per_atom_in_ranges_from_the_fermi_level": {"−1.5 to 0 eV": 0.13, "−0.3 to 0 eV": 0.3, "0 to 0.3 eV": 0.46, "0 to 1.5 eV": 0.65}, "shares_at_the_fermi_level_percent": {"Hf 5d": 70, "Se 4p": 14, "In 5p": 10, "In 5s": 1, "the rest": 6}, "states_at_the_fermi_level_per_eV_per_atom_of_its_element": {"In 5s": 0.023, "In 5p": 0.19, "Hf 5d": 0.89, "Se 4p": 0.087}}, "ground_state": {"method": "r²SCAN+rVV10", "program": "our DFT code", "energy_above_hull_meV_per_atom": 105, "magnetic_order": "none"}, "notes_on_the_results": {"notes": ["Part of In 5p lies far down, among the s bands, which pull its lower mark down to −14.5 eV, and can pull its centre too, which comes out at −6.53 eV, so neither is given as a value.", "Part of Hf 5d lies far down, among the s bands, which pull its lower mark down to −11.2 eV, and can pull its centre too, which comes out at −4.20 eV, so neither is given as a value.", "Within 1.5 eV of the Fermi level the density of states, per eV and atom and averaged over about 0.1 eV, is highest (0.91) at +0.55 eV. Unaveraged, it is under 0.002, as in a gap or a very light band, from about −1.08 to −0.78 eV."]}, "run_times": {"this_property": ["Our DFT code, r²SCAN+rVV10 single point with density of states (11 atoms, 245 k-points, 1,296-point k-mesh for the density of states): 1.9 min on 16 vCPUs (Intel Xeon)."]}}